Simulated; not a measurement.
{"formula": "GaCrMoO6", "space_group": "P4_2nm", "property": "dielectric response", "method": {"name": "r²SCAN+U (U = 1 eV on Cr and 2.7 eV on Mo) finite displacements for the vibrations and the Born charges, by forces and Berry phases, and HSE06 perturbation theory for the electronic permittivity, at 0 K, in its magnetic order", "program": "dft", "known_error": "In our tests of this method on magnetic insulators in which HSE06 gave a value, most of them with a U, the electronic permittivity was typically 5% from the measured one (12 crystals, whose mean errors reached 10%), and the static one typically 7% (15, many measured at room temperature, whose mean errors reached 21%)."}, "notes": ["Perturbation theory here doesn't take r²SCAN with spin, so the electronic permittivity is HSE06's, on the same structure.", "The indices and the reflectance, at normal incidence, hold well below the gap and above the vibrations, and the polarisability is by Clausius and Mossotti's relation. A single permittivity is a mean over directions, and the single index and the reflectance follow from the mean electronic permittivity. The principal indices are listed lowest first, and the birefringence is their spread.", "Tensors have x along a and y in the plane of a and b, and a Born tensor is that of the atom at its site's listed position, with a row for each direction of the field. An element's sites are numbered in the structure's order.", "The listed frequencies are harmonic, at Γ and transverse, with each degenerate set given once. Stability away from Γ wasn't calculated.", "The static permittivity is for a cell that keeps its shape, so it leaves out any part from a piezoelectric strain.", "The remaining notes are on the crystal's structure and ground state.", "In our tests on oxides, the gap in r²SCAN with a U missed measured ones by 0.5 eV on average, and was about as often too wide as too narrow.", "r²SCAN+U can choose the wrong magnetic order, or give one to a crystal that really has none."], "caution": "Some of these results are doubtful; see the notes after them.", "structure": {"cell": {"a": 4.579, "c": 8.869}, "sites": [["Ga", "2a", 0, 0, 0], ["Cr", "2a", 0, 0, 0.3293], ["Mo", "2a", 0, 0, 0.6635], ["O", "4c", 0.1948, 0.1948, 0.8256], ["O", "4c", 0.1956, 0.1956, 0.5043], ["O", "4c", 0.2001, 0.2001, 0.1641]], "relaxed_in": "r²SCAN+U (U = 1 eV on Cr and 2.7 eV on Mo)", "starting_structure": "a calculated one from the Alexandria database"}, "values": {"static_permittivity": 26.6, "electronic_permittivity": 5.91, "ionic_permittivity": 20.7, "refractive_index": 2.43, "principal_refractive_indices": [2.39, 2.39, 2.513], "birefringence": 0.123, "reflectance_below_the_gap": 0.174, "electronic_polarisability_Å3_per_formula_unit": 13.8, "static_permittivity_tensor": [[25.8, 0, 0], [0, 25.8, 0], [0, 0, 28.2]], "electronic_permittivity_tensor": [[5.71, 0, 0], [0, 5.71, 0], [0, 0, 6.31]], "born_charges_e": [{"site": "Ga", "mean": 3.95, "tensor": [[3.79, -0.56, 0], [-0.56, 3.79, 0], [0, 0, 4.28]]}, {"site": "Cr", "mean": 3.59, "tensor": [[3.36, -0.66, 0], [-0.66, 3.36, 0], [0, 0, 4.04]]}, {"site": "Mo", "mean": 8.41, "tensor": [[8.03, -0.79, 0], [-0.79, 8.03, 0], [0, 0, 9.18]]}, {"site": "O1", "mean": -2.69, "tensor": [[-2.42, -1.21, -1.13], [-1.21, -2.42, -1.13], [-0.53, -0.53, -3.22]]}, {"site": "O2", "mean": -2.64, "tensor": [[-2.13, -0.96, 0.61], [-0.96, -2.13, 0.61], [0.64, 0.64, -3.65]]}, {"site": "O3", "mean": -2.65, "tensor": [[-3.04, -1.86, -0.01], [-1.86, -3.04, -0.01], [0.3, 0.3, -1.88]]}], "infrared_active_frequencies_cm-1": [75, 174, 215, 280, 286, 296, 299, 325, 339, 348, 386, 400, 451, 497, 509, 527, 549, 552, 625, 637, 674, 811], "permittivity_that_each_adds": [0.61, 0.32, 1.7, 3.64, 0.02, 2.18, 3.64, 2.96, 0.33, 0.45, 1.94, 0.18, 0.03, 0.56, 0.0, 0.03, 0.0, 1.57, 0.35, 0.06, 0.16, 0.0], "other_optical_frequencies_cm-1": [146, 187, 243, 257, 261, 331, 365, 416, 430, 444, 526, 619, 657, 766, 824], "highest_polar_longitudinal_frequency_cm-1": 811}, "ground_state": {"method": "r²SCAN+U", "program": "dft", "energy_above_hull_meV_per_atom": 45, "magnetic_order": "antiferromagnetic"}, "notes_on_the_results": {"notes": ["Of the 20.7 that the ions add to the mean permittivity, 3.64 comes from the vibration at 280 cm⁻¹ (kinetic energy 48% Mo and 44% O), 3.64 from that at 299 cm⁻¹ (63% O, 14% Mo, 13% Cr and 10% Ga) and 2.96 from that at 325 cm⁻¹ (63% Mo and 29% O). The lowest vibration that adds 0.1 or more is at 75 cm⁻¹ (51% Mo and 39% Ga), and adds 0.61. The polar vibrations' mean frequency, weighted by what each adds and taken over inverse squares, is 252 cm⁻¹.", "The lowest optical vibration's kinetic energy is 51% Mo and 39% Ga, and the highest one's 99% O.", "Where the gap without exact exchange is narrow or closed, as it is here, HSE06's electronic permittivity can be far off.", "For comparison, the crystal was relaxed again and calculated wholly in PBEsol, with a U of 2.8 eV on Cr and 4.38 eV on Mo. Its volume there is 0.2% smaller. Its gap on the k-mesh is then 1.28 eV. That gives a mean electronic permittivity of 7.43 and a static one of 26.5, with the lowest vibration at 80 cm⁻¹. That relaxation, and any run in PBEsol with phonons or Berry phases, count in this record's times, but not in its values."]}, "run_times": {"this_property": ["r²SCAN+U finite-difference Γ-point phonons with their ground state (36 atoms, 75 k-points, spin-polarised): 17 min on 16 vCPUs (Intel Xeon).", "r²SCAN+U single point with Berry-phase polarisation, 22 runs (36 atoms, 6×6×6 k-mesh, spin-polarised): 35 s to 6.0 min each on 16 vCPUs, summing to 61 min.", "HSE06 single point (36 atoms, 32 k-points, spin-polarised): 2.4 min on 16 vCPUs (Intel Xeon).", "HSE06 DFPT permittivity and Born charges with their ground state (36 atoms, 32 k-points, further k-points of its own for the field's response, spin-polarised): 16 min on 32 vCPUs (Intel Xeon).", "PBEsol+U single point (36 atoms, 32 k-points, spin-polarised): 24 s on 4 vCPUs (Intel Xeon).", "PBEsol+U single point (36 atoms, 147 k-points, spin-polarised): 23 s on 16 vCPUs (Intel Xeon).", "PBEsol+U relaxation (36 atoms, 32 k-points, spin-polarised, 6 steps): 17 s on 16 vCPUs (Intel Xeon).", "PBEsol+U single point with band energies, 2 runs (36 atoms, 147 k-points, spin-polarised): 23 s (bands at 10 k-points) and 42 s (bands at 39 k-points) on 16 vCPUs.", "PBEsol+U DFPT Γ-point phonons, permittivity and Born charges with their ground state (36 atoms, 75 k-points, further k-points of its own for the field's response, spin-polarised): 11 min on 16 vCPUs (Intel Xeon).", "Together these used 34 vCPU-hours."]}}